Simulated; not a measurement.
{"step": "cyclo[CH2CH2CH2CH2CH2CH2]* → cyclo[CH2CH2CH2CH2CH2CH]* + H*", "face": "Ir(211)", "about": "Part of a network of reactions for the thermal atomic layer deposition of Ir on itself. The slab was cut from the crystal at rev-vdW-DF2's lattice (a = 3.859 Å), and is 8.5 Å thick, with its lowest 50% of atoms held. It has (111) terraces three atoms wide, between (100) steps. In rev-vdW-DF2's tests of this slab with Cl, CO and an adatom, a finer k-mesh than the energies' moved an energy of adsorption by up to 0.008 eV (0.4%), a wider cell (where the site was the same) by 0.009 eV (0.5%), and more held layers by 0.02 eV (1.2%), where the percentages are of those energies' mean size.", "method": "Plane-wave PAW DFT in our DFT code. rev-vdW-DF2 made the structures and vibrations, from starts that learned potentials proposed, and r²SCAN+rVV10, optB88-vdW and RPBE are single points on those structures. optB88-vdW is close kin to rev-vdW-DF2, so their agreement shows little, and RPBE has no dispersion, so it binds large fragments too weakly. A star marks what is adsorbed. Each fragment is alone in its cell on a clean face, where a film that grows is crowded and rough. Energies are electronic, with no zero-point energy unless they say so. The slab is Ir72, with its lowest 36 atoms held, in a cell of 1.09 nm² by 27.5 Å, with a dipole correction. Its k-mesh is 2×2 shifted for structures and 3×3 shifted for energies, which are extrapolated from a Gaussian smearing of 0.2 eV. Each energy had a search for lower electronic states. rev-vdW-DF2's also tested for a magnet, and the other methods have spin only where it found one. Wavenumbers are with the slab held still, so by the reduced mass the stretch of a bond to one of its atoms is too low, by up to about half where that atom is much the lighter. Reactants and products are each at their lowest found, and apart, from runs that aren't among those timed here. Free molecules and solids were relaxed in rev-vdW-DF2 too, in cells and meshes of their own, and each method has one cutoff for them and the slab. Atoms count as bonded within 1.22 times the sum of their covalent radii plus 0.1 Å, and hollows of different stacking aren't told apart.", "search": "The learned potential PET-MAD began 18 scans and 40 guesses with the bonds half made, and refined the lowest, which it also tried at 24 other places. Another learned potential climbed from 32 copies of the lowest tops. DFT tried 3 of the lowest paths, and a lower one may exist. Moves between sites and conformers are taken to be faster than the step. One calculator jumped between all these structures, which is the likely cause of any warning on its trajectory's energy.", "known_errors": ["Against 15 barriers of small molecules on Ru, Rh, Ir and NiAl, derived from measurements (three are those of functionals that match molecular beams, one of them RPBE), the mean absolute error was 0.41 eV (46% of the mean size) in rev-vdW-DF2, 0.50 (55%) in r²SCAN+rVV10, 0.35 (39%) in optB88-vdW and 0.16 (18%) in RPBE. On average rev-vdW-DF2 put the 7 from the gas 0.56 eV (77%) too low, the 5 splittings on the surface 0.29 eV (31%) too low and the 3 recombinations 0.28 eV (22%) too high. In rev-vdW-DF2, 29 differences between them of over 0.2 eV (0.87 on average) were 58% off, and 86% had the right sign. So rev-vdW-DF2 missed our pass mark (0.2 eV and 25%, with differences under 50% off and 85% right in sign). RPBE met it. Trends between faces are barely tested. No measured case had a halogen, a precursor or a large ligand, or was on Mo or a silicide.", "A random 162 steps were searched again on PET-MAD alone, about three times as hard and from another seed. In rev-vdW-DF2 its top was over 0.1 eV lower (about 14% of a typical barrier) in 24, and that much higher in 11. Only 10 of the lower ones were converged saddles that lead to the products, and those were at most 0.5 eV lower.", "As a test of the program alone, VASP made r²SCAN+rVV10 single points on the same structures for 1099 steps of smaller fragments without spin. Its barriers differed from our DFT code's by a mean 0.004 eV (0.6% of their mean size), and by at most 0.03."], "outcome": "The top is a saddle that was converged on DFT's forces, with a negative curvature along its mode. DFT relaxations from its two sides gave the structures before and after it. Those could stop at 0.05 eV/Å, so either may be a shelf and no true minimum.", "top_above_the_reactants_eV": {"rev-vdW-DF2": 0.3, "r²SCAN+rVV10": 0.25, "optB88-vdW": 0.39, "RPBE": 0.48, "range": "0.23 eV, 65% of their mean size (0.14 eV without RPBE)"}, "top_above_the_free_molecule_eV": {"rev-vdW-DF2": -0.54, "r²SCAN+rVV10": -0.8, "optB88-vdW": -0.52, "RPBE": 0.64, "range": "1.44 eV, 230% of their mean size (0.28 eV without RPBE)", "signs": "differ, but only by RPBE's"}, "reaction_energy_eV": {"rev-vdW-DF2": -0.64, "r²SCAN+rVV10": -0.81, "optB88-vdW": -0.52, "RPBE": -0.44, "range": "0.37 eV, 61% of their mean size (0.29 eV without RPBE)", "signs": "agree"}, "rates": {"about": "By transition-state theory, at kT/h over the highest in free energy of the top and the two sides, with no tunnelling, diffusion or count of equivalent paths. Where two fragments meet, a constant is per site, and is to be multiplied by both coverages. The adsorbate's atoms vibrate harmonically on a rigid slab, with imaginary modes and those under 50 cm⁻¹ raised to that, which understates the entropy of what is loosely bound.", "°C": [200, 300, 400], "forward": {"rev-vdW-DF2_zero_point_change_to_the_top_eV": -0.1, "rev-vdW-DF2_prefactor_over_the_top_at_300_°C_per_s": "2.9e+12", "log10_rate_constant_per_s": {"rev-vdW-DF2": [10.3, 10.7, 11.0], "r²SCAN+rVV10": [10.8, 11.2, 11.4], "optB88-vdW": [9.3, 9.9, 10.3], "RPBE": [8.4, 9.1, 9.7], "range": [2.4, 2.1, 1.7], "range_without_RPBE": [1.5, 1.3, 1.1]}}, "backward": {"rev-vdW-DF2_zero_point_change_to_the_top_eV": 0.01, "rev-vdW-DF2_prefactor_over_the_top_at_300_°C_per_s": "1.7e+13", "log10_rate_constant_per_s": {"rev-vdW-DF2": [3.0, 4.9, 6.1], "r²SCAN+rVV10": [1.7, 3.8, 5.2], "optB88-vdW": [3.4, 5.1, 6.4], "RPBE": [3.2, 5.0, 6.3], "range": [1.7, 1.3, 1.2], "range_without_RPBE": [1.7, 1.3, 1.2]}}, "from_the_gas": {"about": "Of an ideal gas that is trapped at every collision, and then either leaves or takes this step, on 15 sites a nm².", "collisions_per_site_and_s_at_10_Pa": [8800.0, 8000.0, 7400.0], "log10_chance_per_collision": {"rev-vdW-DF2": [0.0, 0.0, 0.0], "r²SCAN+rVV10": [0.0, 0.0, 0.0], "optB88-vdW": [0.0, 0.0, 0.0], "RPBE": [-8.6, -7.6, -6.8], "range": [8.6, 7.6, 6.8], "range_without_RPBE": [0.0, 0.0, 0.0]}}}, "in_rev-vdW-DF2": {"apart": {"cyclo[CH2CH2CH2CH2CH2CH2]*": "no bond to the slab", "cyclo[CH2CH2CH2CH2CH2CH]*": "C to 2 Ir; H to 1 Ir", "H*": "H to 2 Ir"}, "along_the_path": {"before": {"eV_against_the_top_on_the_structures_mesh": -0.31, "parting_C16–H18_Å": 1.15, "bonded": "no bond to the slab"}, "top": {"eV_against_the_top_on_the_structures_mesh": 0.0, "parting_C16–H18_Å": 1.5, "bonded": "C to 1 Ir; H to 1 Ir"}, "after": {"eV_against_the_top_on_the_structures_mesh": -0.81, "parting_C16–H18_Å": 2.71, "bonded": "C to 2 Ir; H to 1 Ir; H to 2 Ir"}}, "at_the_top": {"bonds_to_the_slab_Å": {"C16–Ir(s)": [2.34], "H18–Ir(s)": [1.71]}, "own_bonds_Å": {"C1–C4": 1.53, "C4–C7": 1.53, "C7–C10": 1.53, "C10–C13": 1.52, "C1–C16": 1.53, "C13–C16": 1.52}, "bader_charge_e": 0.08, "bader_charges_e": {"C1": 0.04, "C4": 0.03, "C7": 0.05, "C10": 0.03, "C13": 0.04, "C16": -0.12}, "work_function_eV": {"clean": 5.53, "with_it": 4.61}, "d_band_centre_of_the_bonded_atoms_when_clean_eV": -1.9, "largest_move_of_a_slab_atom_Å": 0.07, "wavenumbers_cm-1": "769i 38 44 52 114 125 207 280 325 407 437 459 617 658 752 782 819 842 851 884 928 1006 1014 1026 1060 1084 1087 1108 1196 1225 1237 1255 1293 1301 1313 1332 1337 1389 1402 1410 1417 1435 1759 2573 2831 2886 2889 2909 2936 2954 2962 2966 2970 2975", "structure_Å": "C1 0.00 0.00 2.61; H2 0.74 0.30 1.85; H3 0.55 -0.10 3.57; C4 -1.09 1.06 2.76; H5 -0.65 2.01 3.10; H6 -1.53 1.27 1.76; C7 -2.21 0.62 3.70; H8 -1.82 0.53 4.73; H9 -3.01 1.37 3.73; C10 -2.78 -0.74 3.29; H11 -3.60 -1.06 3.95; H12 -3.28 -0.62 2.27; C13 -1.71 -1.81 3.18; H14 -1.28 -2.00 4.19; H15 -2.13 -2.77 2.84; C16 -0.55 -1.38 2.28; H17 0.26 -2.13 2.28; H18 -1.41 -0.90 1.16; Ir(s) -0.82 -2.06 0.05"}}, "notes": ["In RPBE the reactant lies above the free molecule at this structure, so that method's rates here mean little.", "No barrier was sought between the gas and its adsorbed state."], "run_times": ["a search for a fragment's poses with the learned potential PET-MAD (90 atoms): 571 s on 16 vCPUs (Intel Xeon).", "a search for a step's saddles with the learned potential PET-MAD (90 atoms): 656 s on 16 vCPUs (AMD EPYC).", "rev-vdW-DF2 search for a saddle and its ends in our DFT code, with the learned potential PET-MAD choosing the steps (90 atoms): 4,163 s on 16 vCPUs (Intel Xeon).", "rev-vdW-DF2 relaxation of a slab in our DFT code (72 atoms): 37 s on 16 vCPUs (AMD EPYC).", "rev-vdW-DF2 single point on a slab in our DFT code, with a search for lower electronic states, 3 runs (72 to 90 atoms): 43 to 701 s each on 16 vCPUs (AMD EPYC).", "r²SCAN+rVV10 single point on a slab in our DFT code, with a search for lower electronic states, 2 runs (72 to 90 atoms): 302 to 407 s each on 16 vCPUs (AMD EPYC, Intel Xeon).", "optB88-vdW single point on a slab in our DFT code, with a search for lower electronic states, 2 runs (72 to 90 atoms): 60 to 76 s each on 16 vCPUs (AMD EPYC).", "RPBE single point on a slab in our DFT code, with a search for lower electronic states, 2 runs (72 to 90 atoms): 53 to 91 s each on 16 vCPUs (AMD EPYC).", "searches for saddles and their ends with a learned potential, and not DFT (90 atoms): 33 s on one shared H100.", "rev-vdW-DF2 force constants of an adsorbate by finite differences in our DFT code, 3 runs (90 atoms): 648 to 1,431 s each on 16 vCPUs (AMD EPYC, Intel Xeon)."]}